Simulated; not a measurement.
{"fragment": "SiCl3", "formula": "SiCl3", "face": "C49-TiSi₂(021)", "about": "Part of a network of reactions for the thermal atomic layer deposition of TiSi2 on itself. The slab was cut from the crystal at rev-vdW-DF2's lattice (a = 3.537, b = 13.585, c = 3.572 Å), and is 8.6 Å thick, with its lowest 56% of atoms held and Si outermost. In rev-vdW-DF2 it had the lowest surface energy, by only 0.1%, of 34 endings of 9 low-index faces that aren't polar, each in its smallest cell, at chemical potentials midway between those of the film's equilibria with its two neighbouring solids. In rev-vdW-DF2's tests of this slab with Cl, CO and an adatom, a finer k-mesh than the energies' moved an energy of adsorption by up to 0.010 eV (0.7%), a wider cell (where the site was the same) by 0.01 eV (0.8%), and more held layers by 0.04 eV (3.3%), where the percentages are of those energies' mean size. By rev-vdW-DF2's static energies this ending would take up more Si even at the film's Si-poor limit, so a lone fragment here binds to a face that would probably be partly covered. The solid TiSi2 of a cycle's reactions is the usual form, against which this one's static energy is -0.015 eV an atom in rev-vdW-DF2. The film is taken to be this form of the crystal, though it may grow in another, or be amorphous.", "method": "Plane-wave PAW DFT. rev-vdW-DF2 made the structures and vibrations, from starts that learned potentials proposed, and r²SCAN+rVV10, optB88-vdW and RPBE are single points on those structures. optB88-vdW is close kin to rev-vdW-DF2, so their agreement shows little, and RPBE has no dispersion, so it binds large fragments too weakly. A star marks what is adsorbed. Each fragment is alone in its cell on a clean face, where a film that grows is crowded and rough. Energies are electronic, with no zero-point energy unless they say so. The slab is Ti30Si60, with its lowest 50 atoms held, in a cell of 1.36 nm² by 25 Å, with a dipole correction. Its k-mesh is 2×2 shifted for structures and 3×3 for energies, which are extrapolated from a Gaussian smearing of 0.2 eV. Each energy had a search for lower electronic states. rev-vdW-DF2's also tested for a magnet, and the other methods have spin only where it found one. Free molecules and solids were relaxed in rev-vdW-DF2 too, in cells and meshes of their own, and each method has one cutoff for them and the slab. Atoms count as bonded within 1.22 times the sum of their covalent radii plus 0.1 Å, and hollows of different stacking aren't told apart. Wavenumbers are with the slab held still, so by the reduced mass the stretch of a bond to one of its atoms is too low, by up to about half where that atom is much the lighter.", "search": "The learned potential PET-MAD relaxed 112 starts, which were made by docking it at random sites. It then tried 64 changes to the lowest. Another learned potential relaxed 144 more starts. DFT relaxed 5 of the proposed structures.", "known_errors": ["Against 9 binding energies of H, O and small molecules on Ru, Rh and Ir, derived from measurements, the mean absolute error was 0.33 eV (29% of the mean size) in rev-vdW-DF2, 0.49 (43%) in r²SCAN+rVV10, 0.33 (29%) in optB88-vdW and 0.29 (25%) in RPBE. In rev-vdW-DF2, all of them were too strong. RPBE's error is mostly that of NH₃ and two alkanes, which it binds too weakly or not at all. In rev-vdW-DF2, 7 differences between them of over 0.2 eV (0.61 on average) were 25% off, and 100% had the right sign. So rev-vdW-DF2 missed our pass mark (0.2 eV and 25%, with differences under 50% off and 85% right in sign). Trends between faces are barely tested. No measured case had a halogen, a precursor or a large ligand, or was on Mo or a compound.", "A random 75 early fragments were searched again, about three times as hard and from another seed. In rev-vdW-DF2 that found a state over 0.1 eV lower (3% of a mean formation energy) in 6 of them, by at most 0.8 eV. The larger ones among them had had about 50 to 65 starts on PET-MAD, where later ones have 112."], "first_starts_that_became_something_else_on_PET-MAD": {"SiCl2* + Cl*": 44, "SiCl* + 2 Cl*": 2}, "formation_energy_eV": {"reaction": "3 HCl(g) + SiH4(g) → SiCl3* + 3.5 H2(g)", "rev-vdW-DF2": -3.22, "r²SCAN+rVV10": -3.39, "optB88-vdW": -3.35, "RPBE": -2.14, "range": "1.25 eV, 41% of their mean size (0.17 eV without RPBE)", "signs": "agree"}, "in_rev-vdW-DF2": {"bonded": "Si to 1 Si", "bonds_to_the_slab_Å": {"Si2–Si(s)": [2.34]}, "own_bonds_Å": {"Cl1–Si2": 2.06, "Si2–Cl3": 2.08, "Si2–Cl4": 2.06}, "bader_charge_e": -0.31, "bader_charges_e": {"Cl1": -0.73, "Si2": 1.89, "Cl3": -0.74, "Cl4": -0.73}, "work_function_eV": {"clean": 4.95, "with_it": 5.06}, "largest_move_of_a_slab_atom_Å": 0.21, "wavenumbers_cm-1": "22 33 39 79 90 110 167 176 278 474 523 532", "poses_and_their_eV_above_it_on_the_structures_mesh": [["Si to 1 Si", 0.0], ["Si to 1 Si", 0.03], ["Si to 1 Ti", 0.3], ["Si to 1 Ti; Cl to 1 Si (×2)", 0.36]], "structure_Å": "Cl1 0.00 0.00 2.81; Si2 -0.69 1.73 1.91; Cl3 0.63 3.24 2.44; Cl4 -2.50 2.16 2.81; Si(s) -0.91 1.47 -0.41"}, "run_times": ["a search for a fragment's poses with the learned potential PET-MAD (94 atoms): 528 s on 16 vCPUs (Intel Xeon).", "relaxations with a learned potential, and not DFT (94 atoms): 19 s on one shared H100.", "rev-vdW-DF2 relaxation of a slab, 6 runs (90 to 94 atoms): 52 to 234 s each on 16 vCPUs (AMD EPYC, Intel Xeon).", "rev-vdW-DF2 single point on a slab, with a search for lower electronic states, 3 runs (90 to 94 atoms): 31 to 283 s each on 16 vCPUs (AMD EPYC, Intel Xeon).", "r²SCAN+rVV10 single point on a slab, with a search for lower electronic states, 2 runs (90 to 94 atoms): 119 to 160 s each on 16 vCPUs (AMD EPYC).", "optB88-vdW single point on a slab, with a search for lower electronic states, 2 runs (90 to 94 atoms): 33 to 47 s each on 16 vCPUs (AMD EPYC).", "RPBE single point on a slab, with a search for lower electronic states, 2 runs (90 to 94 atoms): 31 to 44 s each on 16 vCPUs (AMD EPYC).", "rev-vdW-DF2 force constants of an adsorbate by finite differences in the DFT code (94 atoms): 436 s on 16 vCPUs (AMD EPYC)."]}